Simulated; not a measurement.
{"formula": "CaY2Te4", "space_group": "Cmcm", "property": "electric field gradients and quadrupole couplings", "method": {"name": "r²SCAN+rVV10", "program": "dft", "known_error": "In our tests on 74 crystals, 83 quadrupole couplings of various elements lay typically 10% from the measured ones, and within 25% four times in five, though small ones can be far off."}, "notes": ["The gradients are for atoms at rest. Vzz is the tensor's principal value of largest size. A coupling is the size of eQVzz/h, for the isotope's tabulated quadrupole moment Q (Stone, IAEA, INDC(NDS)-0833, 2021). A site's number counts its element's sites in the structure's order.", "Spin–orbit coupling is left out, which can move the gradients at and beside Te. In our tests it moved some heavy elements' by next to nothing, and Bi's in Bi₂Se₃ by over half.", "The remaining notes are on the crystal's structure and ground state.", "Without spin–orbit coupling, a narrow gap in r²SCAN+rVV10 of a compound of Sb, Te, Hg or Tl can be too wide as well as too narrow.", "With spin–orbit coupling a gap in r²SCAN+rVV10 is usually too narrow, so it needn't be nearer the real one than the gap without."], "caution": "The crystal's structure or ground state is in some doubt; see the notes after the results.", "values": {"sites": {"Ca": {"Vzz_1e21_V_per_m2": 2.44, "asymmetry": 0.4, "Vzz_axis": "along c", "isotope": "43Ca", "quadrupole_coupling_size_MHz": 2.41, "highest_NQR_line_MHz": 0.508}, "Y": {"Vzz_1e21_V_per_m2": -2.63, "asymmetry": 0.12}, "Te1": {"Vzz_1e21_V_per_m2": -8.47, "asymmetry": 0.37}, "Te2": {"Vzz_1e21_V_per_m2": -5.22, "asymmetry": 0.37}, "Te3": {"Vzz_1e21_V_per_m2": -4.71, "asymmetry": 0.12}}}, "structure": {"cell": {"a": 4.323, "b": 14.258, "c": 15.008}, "sites": [["Ca", "4c", 0, 0.1148, 0.25], ["Y", "8f", 0, 0.3653, 0.0699], ["Te", "4a", 0, 0, 0], ["Te", "4c", 0, 0.4572, 0.25], ["Te", "8f", 0, 0.276, 0.6194]], "relaxed_in": "r²SCAN+rVV10", "starting_structure": "a calculated one from the Alexandria database"}, "ground_state": {"method": "r²SCAN+rVV10", "program": "dft", "energy_above_hull_meV_per_atom": 37, "magnetic_order": "none"}, "notes_on_the_results": {"notes": ["The remaining notes are on the crystal's structure and ground state.", "Another structure of this formula, one from the Materials Project in space group P2/m, lies 24 meV per atom below the crystal."]}, "run_times": {"this_property": ["r²SCAN+rVV10 single point with electric field gradients (14 atoms, 96 k-points): 12 s on 16 vCPUs (AMD EPYC)."]}}